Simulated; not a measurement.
{"formula": "C24H24MnN6O4", "space_group": "P-1", "property": "band gap and magnetic moments under pressure", "method": {"name": "r²SCAN+rVV10, from cells of slightly less and more volume with the shape and atoms relaxed, at 0 K", "program": "dft", "known_error": "In our tests of r²SCAN on nine mostly stiff crystals without moments, the gap's dE/d ln V was on average 1.0 eV from the measured one and its dE/dP 7 meV per GPa, though a soft crystal's error per GPa can be many times that, and those tests say nothing of a magnet's slopes."}, "notes": ["The remaining notes are on the crystal's structure and ground state.", "Without a U, the gap in r²SCAN+rVV10 of a compound with moments on an open d shell can be several times too narrow.", "r²SCAN+rVV10 can choose the wrong magnetic order, or give one to a crystal that really has none."], "caution": "Some of these results are doubtful; see the notes after them.", "structure": {"cell": {"a": 5.023, "b": 9.299, "c": 11.549, "alpha": 93.69, "beta": 93.23, "gamma": 104.06}, "sites": [["N", "2i", 0.1133, 0.0847, 0.8282], ["N", "2i", 0.1126, 0.197, 0.6688], ["N", "2i", 0.3138, 0.1232, 0.6601], ["H", "2i", -0.0664, 0.2035, 0.5036], ["H", "2i", 0.0197, 0.4335, 0.3357], ["H", "2i", 0.1142, 0.6637, 0.3909], ["H", "2i", 0.1715, 0.7814, 0.2047], ["H", "2i", 0.1441, 0.5927, 0.0986], ["H", "2i", 0.2137, 0.3432, 0.1341], ["H", "2i", 0.1954, 0.4985, 0.7612], ["H", "2i", 0.2812, 0.6864, 0.7333], ["H", "2i", 0.2986, 0.1986, 0.2912], ["H", "2i", 0.1864, 0.1242, 0.4221], ["H", "2i", 0.443, 0.989, 0.7835], ["H", "2i", 0.4709, 0.8506, 0.6077], ["Mn", "1a", 0, 0, 0], ["C", "2i", -0.0048, 0.1729, 0.7689], ["C", "2i", 0.0383, 0.2824, 0.5754], ["C", "2i", 0.1953, 0.5746, 0.6929], ["C", "2i", 0.2822, 0.3938, 0.5367], ["C", "2i", 0.3033, 0.5526, 0.0574], ["C", "2i", 0.3061, 0.057, 0.7583], ["C", "2i", 0.3394, 0.4128, 0.0761], ["C", "2i", 0.3548, 0.5377, 0.5934], ["C", "2i", 0.3538, 0.1993, 0.3843], ["C", "2i", 0.4203, 0.7906, 0.9582], ["C", "2i", 0.4261, 0.3542, 0.4439], ["C", "2i", 0.4633, 0.6411, 0.9814], ["O", "2i", 0.1943, 0.8166, 0.9824], ["O", "2i", 0.3884, 0.1204, 0.0868]], "relaxed_in": "r²SCAN+rVV10", "starting_structure": "a measured one from the Crystallography Open Database"}, "values": {"gap_slope_with_pressure_meV_per_GPa": -16.1, "gap_slope_with_log_volume_eV": 0.24, "least_direct_gap_slope_with_log_volume_eV": 0.12, "log_moment_slope_with_log_volume": 0.0, "hydrostatic_bulk_modulus_GPa": 15.2}, "ground_state": {"method": "r²SCAN+rVV10", "program": "dft", "energy_above_hull_meV_per_atom": 184, "band_gap_eV": 1.84, "magnetic_order": "antiferromagnetic"}, "notes_on_the_results": {"notes": ["With 2% less and more volume (steps of 0.02 in ln V), and the shape and atoms relaxed, in the same magnetic order, the pressure changes by +0.34 and −0.27 GPa, which is a bulk modulus of 15.2 GPa. Each 1% of volume changes a by 0.27%, b by 0.26% and c by 0.17%, and the angles too.", "The r²SCAN+rVV10 gap changes by −7 meV when squeezed and by +3 meV when stretched, so dE/d ln V is 0.24 eV and dE/dP is −16.1 meV per GPa. The two sides differ, so that slope is rough.", "The least direct gap changes by −3 meV when squeezed and by +2 meV when stretched, so its dE/d ln V is 0.12 eV and its dE/dP is −7.9 meV per GPa.", "The integral of the spin density's size, which is 0.08 μB per atom, changes by 0.00% when squeezed and by +0.01% when stretched, so d ln m/d ln V is 0.00.", "A slope of under 1 eV in the volume is within the method's error, so even its sign is unsure.", "The remaining notes are on the crystal's structure and ground state.", "Its volume ends 6% smaller than in the measured structure from which it began."]}, "run_times": {"this_property": ["r²SCAN+rVV10 relaxation in a fixed cell, 11 runs (118 atoms, 48 k-points, spin-polarised): from 2.5 min (7 steps) to 5.9 min (11 steps) on 16 vCPUs (AMD EPYC), summing to 44 min.", "r²SCAN+rVV10 single point with band energies, 3 runs (118 atoms, 48 k-points, spin-polarised): from 75 s (bands at 29 k-points) to 2.5 min (bands at 71 k-points) on 16 vCPUs (AMD EPYC), summing to 5.2 min.", "Together these used 13 vCPU-hours."]}}